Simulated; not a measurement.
{"formula": "LaRu2C2", "space_group": "Fddd", "property": "optical response and colour of a metal", "method": {"name": "r²SCAN", "program": "dft", "known_error": "In our tests on 21 metals, its reflectance near 633 nm missed the measured one by 4 percentage points in the median, but by 19 to 28 in copper, TiN and AuAl₂, and in an earlier test by 38 in VN."}, "notes": ["The spectrum is that of independent particles, without local fields or spin–orbit coupling. The free electrons' damping isn't calculated, but taken as 0.1 eV. The transitions between bands are smeared by 0.1 eV, and their lifetimes, which would smooth peaks and dips, are left out.", "A reflectance is a flat surface's at normal incidence, and the colour is that of its mirror reflection in daylight. They and ε are means over polarisations. The film is free-standing and has that mean ε, and the sunlight is AM1.5G. The sphere is far smaller than the wavelength, and a value for a range is a mean over photon energy. The dip is the lowest clear local minimum from 390 to 750 nm, and its place is only rough.", "r²SCAN misplaces the f levels of La, so the transitions from or to them are unreliable.", "The lowest plasmon is taken as the first energy at which ε₁ rises through zero with an ε₂ under 2, or under 5 if that zero is sharp. The strongest peak of energy loss can lie far higher. Over 8 eV ε₁ often grazes zero, so the plasmon can be many eV wide, and another zero could have counted. Its energy hasn't been tested against measurement."], "structure": {"origin_choice": 2, "cell": {"a": 6.325, "b": 9.115, "c": 9.791}, "sites": [["La", "8a", 0.125, 0.125, 0.125], ["Ru", "16g", 0.125, 0.125, 0.4894], ["C", "16f", 0.125, 0.4438, 0.125]], "relaxed_in": "r²SCAN", "starting_structure": "a calculated one, made by putting other elements into a structure from the Materials Project or the Crystallography Open Database and relaxing it with the learned potential PET-OMat"}, "values": {"unscreened_plasma_energy_of_free_electrons_eV": 3.46, "least_unscreened_plasma_energy_over_polarisations_eV": 2.61, "polarisation_of_plasmon_and_onset": "along a", "lowest_plasmon_eV": 12.0, "interband_onset_eV": null, "reflectance_percent": {"450 nm": 46, "550 nm": 52, "633 nm": 49, "650 nm": 49}, "permittivity_at_633_nm": {"ε1": 12, "ε2": 21}, "dip_in_reflectance": {"wavelength_nm": 480, "reflectance_percent": 44}, "interband_ε2": {"0.5 eV": 38, "0.75 eV": 17, "1 eV": 12, "1.25 eV": 10, "1.5 eV": 15, "2 eV": 21, "3 eV": 16, "5 eV": 10}, "colour_CIELAB": {"L*": 76, "a*": -1, "b*": 4, "C*": 5}, "sunlight_absorbed_by_an_opaque_piece_percent": 51, "daylight_through_a_10_nm_film_percent": 22, "width_of_hyperbolic_range_eV": 0.0, "absorption_of_a_small_sphere_in_water_um2_per_um3": {"400 to 700 nm": 11, "700 to 1350 nm": 5.4}, "mean_interband_ε2_from_800_to_2500_nm": 16}, "ground_state": {"method": "r²SCAN", "program": "dft", "energy_above_hull_meV_per_atom": 40, "magnetic_order": "none"}, "notes_on_the_results": {"notes": ["The free electrons' plasma energy is 3.46 eV (4.1 along a, 3.5 along b and 2.6 along c). The plasmon is given for light polarised along a, where the crystal conducts best. That polarisation's ε₁ first rises through zero at 1.06 eV, but with an ε₂ of 13 that is too damped to count as a plasmon. The lowest zero that is sharp, or has little loss, is the plasmon at 12.00 eV.", "Up to 8 eV, the mean ε₂ of the transitions between bands has a local peak of 22 at 2.1 eV. For light polarised along a, the ε₂ of the transitions between bands is already over 1 at 0.3 eV, the lowest energy that is looked at, so no onset is given. A clear window, in which it stays under 1 just above the plasmon, is looked for only where the plasmon lies under 5 eV.", "At 633 nm, depending on the polarisation, it reflects 50% along a, 47% along b and 52% along c, a contrast of 5 points.", "Between 0.5 and 5 eV, a small sphere of it in water absorbs with its most prominent peak at 1.12 eV, where its cross-section for each volume is 7.2 μm² per μm³ and ε is −1.8 + 11i for the polarisation that absorbs most. By 5 eV that cross-section has risen further, to 45. The sphere's plasmon needs ε₁ near −3.5 and a small ε₂.", "From 3.73 eV to 5.39 eV, ε₁ is negative for one polarisation and positive for another, and that is the widest of several such stretches. But to count as hyperbolic it has to be larger in size than ε₂ in both, and no such range is 0.05 eV wide. Within that stretch it comes nearest at 4.42 eV, where ε is 2.3 + 12i along a, −2.1 + 11i along b and 0.97 + 12i along c."]}, "run_times": {"this_property": ["r²SCAN single point with independent-particle optics (10 atoms, 8×8×8 k-mesh, 140 bands, k·p interpolation between the k-points): 2.5 min on 4 vCPUs (AMD EPYC)."]}}